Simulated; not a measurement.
{"formula": "Co2Si", "space_group": "Pnma", "property": "dilute substitutional solute", "of": {"solute": "Ba"}, "method": {"name": "r²SCAN supercell, relaxed in a fixed cell and corrected for its strain", "program": "dft", "known_error": "In pure non-magnetic metals, plain r²SCAN missed 22 measured heats of solution by 0.13 eV on average and up to 0.5, 32 changes of volume by 0.6 Å³ and up to 3.8, with transition metals' the worst, and 18 bindings with a vacancy by 0.07 eV and up to 0.2, and all three heats at saturation were 0.3 to 0.7 eV too high; no compound was checked; no magnet was checked in this functional."}, "notes": ["One atom of Ba took the place of one of Si or Co in a ferromagnetic supercell of 72 atoms that repeats every 9.3 Å, and the atoms were relaxed in the fixed cell. Each of three unlike sites was calculated.", "No site between the atoms was calculated. Each relaxation kept its starting symmetry, so a lower form with less would have been missed. Zero-point motion and the entropy of vibrations are left out.", "An element's sites are numbered in the order in which the structure lists them.", "The remaining notes are on the crystal's structure and ground state.", "r²SCAN puts the magnetic metals Cr, Fe and Co too low in energy beside many of their compounds, so one that has been made can seem unstable, most of all where that element is among its competing phases.", "r²SCAN can give a metal moments that are too large, or that the real one lacks, and can choose the wrong order."], "caution": "Some of these results are doubtful; see the notes after them.", "structure": {"cell": {"a": 4.853, "b": 3.705, "c": 6.966}, "sites": [["Co", "4c", 0.0353, 0.25, 0.2211], ["Co", "4c", 0.1726, 0.25, 0.5633], ["Si", "4c", 0.201, 0.25, 0.8961]], "relaxed_in": "r²SCAN", "starting_structure": "a measured one from the Crystallography Open Database"}, "values": {"replaces": "Si", "heat_of_solution_from_its_element_eV": 6.68, "chemical_potential_of_the_replaced_atom_for_that_heat_from_its_element_eV": -0.96, "heat_of_solution_at_saturation_eV": 6.92, "change_of_volume_Å3_per_solute_atom": 16.9}, "ground_state": {"method": "r²SCAN", "program": "dft", "energy_above_hull_meV_per_atom": 4, "magnetic_order": "ferromagnetic"}, "notes_on_the_results": {"notes": ["Its heat of solution on Si is 6.68 eV, counted from bcc Ba (space group Im-3m). That is for the growth of the host that favours the solute most, with a chemical potential, counted from the element at 0 K, of −0.96 eV for Si, in equilibrium with solid Co₃Si (structure by analogy). It would be 7.22 eV on Co1 and 7.76 eV on Co2, in the growth that favours each. At saturation the heat on Si is 6.92 eV, with chemical potentials, counted from the elements at 0 K, of −0.24 eV for Ba and −0.96 eV for Si, in equilibrium with solid Co₃Si (structure by analogy) and solid BaCoSi (structure by analogy). That heat depends on how stable solid Co₃Si and solid BaCoSi really are, for which only a predicted structure was used. The higher that is, the less dissolves.", "Relaxing moves the nearest atoms: 10 Co by 0.15 Å outwards on average. By the cell's stress and the host's bulk modulus, each atom of Ba would swell the crystal by 16.9 Å³, or 162% of a mean atom's volume. For the fixed cell's strain, 0.18 eV has been taken off its energy there. For so large a misfit, larger cells changed the heats by up to 0.2 eV in our tests. The Ba has next to no moment. It changes the crystal's net moment by −0.08 μB.", "The remaining notes are on the crystal's structure and ground state.", "Learned potentials relaxed some other structures of this formula and put them higher, and DFT didn't calculate them, so one may still be lower."]}, "run_times": {"this_property": ["Choice of a supercell: 2 s on 16 vCPUs (AMD EPYC).", "r²SCAN single point, 3 runs (12 atoms, 1,152 k-points, spin-polarised): 69 s to 2.6 min each on 16 vCPUs (AMD EPYC), summing to 5.5 min.", "r²SCAN single point, 3 runs (72 atoms, 192 k-points, spin-polarised): 9.3 to 12 min each on 32 vCPUs (AMD EPYC), summing to 33 min.", "r²SCAN relaxation in a fixed cell, 6 runs (72 atoms, 24 k-points, spin-polarised): from 4.1 min (5 steps) to 6.8 min (6 steps) on 16 vCPUs (AMD EPYC), summing to 33 min.", "Together these used 28 vCPU-hours.", "Its runs, timed or not, include those on the perfect crystal, but not any shared ones behind its elements' energies and its competing phases."]}}